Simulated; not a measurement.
{"formula": "SrCdBi2", "space_group": "I4/mmm", "property": "electric field gradients and quadrupole couplings", "method": {"name": "r²SCAN+rVV10", "program": "dft", "known_error": "In our tests on 74 crystals, 83 quadrupole couplings of various elements lay typically 10% from the measured ones, and within 25% four times in five, though small ones can be far off."}, "notes": ["The gradients are for atoms at rest. Vzz is the tensor's principal value of largest size. A coupling is the size of eQVzz/h, for the isotope's tabulated quadrupole moment Q (Stone, IAEA, INDC(NDS)-0833, 2021, and for Bi arXiv:2503.19488). A site's number counts its element's sites in the structure's order. The gradients are calculated with harder PAW data than usual, which can change the gradients at elements other than Bi by about a tenth.", "Spin–orbit coupling is left out, which can move the gradients at and beside Bi. In our tests it moved some heavy elements' by next to nothing, and Bi's in Bi₂Se₃ by over half."], "caution": "Some of these results are doubtful; see the notes after them.", "values": {"sites": {"Sr": {"Vzz_1e21_V_per_m2": 1.11, "asymmetry": 0.0, "isotope": "87Sr", "quadrupole_coupling_size_MHz": 8.17, "highest_NQR_line_MHz": 1.36}, "Cd": {"Vzz_1e21_V_per_m2": -2.61, "asymmetry": 0.0}, "Bi1": {"Vzz_1e21_V_per_m2": -104, "asymmetry": 0.33, "Vzz_axis": "along c", "isotope": "209Bi", "quadrupole_coupling_size_MHz": 1061, "highest_NQR_line_MHz": 175}, "Bi2": {"Vzz_1e21_V_per_m2": 32.5, "asymmetry": 0.0, "Vzz_axis": "along c", "isotope": "209Bi", "quadrupole_coupling_size_MHz": 332, "highest_NQR_line_MHz": 55.3}}}, "structure": {"cell": {"a": 4.614, "c": 23.257}, "sites": [["Sr", "4e", 0, 0, 0.1143], ["Cd", "4d", 0, 0.5, 0.25], ["Bi", "4c", 0, 0.5, 0], ["Bi", "4e", 0, 0, 0.3347]], "relaxed_in": "r²SCAN+rVV10", "starting_structure": "a calculated one from the Materials Project"}, "ground_state": {"method": "r²SCAN+rVV10", "program": "dft", "energy_above_hull_meV_per_atom": 0, "magnetic_order": "none"}, "notes_on_the_results": {"notes": ["By Löwdin's projections, Bi1's p orbital along the axis of Vzz holds 1.46 electrons, and the two across it 0.96 each on average; Bi2's p orbital along the axis of Vzz holds 1.33 electrons, and the two across it 1.40 each on average. These counts move charge from anions to cations, so they compare only between sites with like neighbours, and to about 0.03 electron. In our tests such counts followed large changes of a gradient, but not always those of about 10%.", "At Sr and Cd, a coarser mesh of k-points may change the gradient by up to a quarter, or by 0.04 × 10²¹ V/m² where it is small."]}, "run_times": {"this_property": ["r²SCAN+rVV10 single point with electric field gradients, 2 runs (8 atoms, 800 eV cutoff): 23 s (800 k-points) and 39 s (1,600 k-points) on 16 vCPUs (AMD EPYC).", "r²SCAN+rVV10 single point (8 atoms, 512 k-points): 36 s on 4 vCPUs (AMD EPYC).", "Together these used 19 vCPU-minutes."]}}